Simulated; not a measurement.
{"formula": "Ag2SiS3", "space_group": "Cc", "property": "Seebeck coefficient against doping and temperature", "of": {"carriers": "holes"}, "method": {"name": "Boltzmann equation at a constant relaxation time, on HSE06's bands with spin–orbit coupling, as our own script fitted them to its levels and r²SCAN's", "program": "The DFT code and BoltzTraP2 26.3.1", "known_error": "In our only tests with gaps over 1 eV in r²SCAN, on three oxides and TiCoSb, whose gaps reach 2.2 eV, it fell short of all 14 measured coefficients, typically by a third."}, "notes": ["BoltzTraP2 interpolated the bands from 321 k-points that symmetry leaves distinct, and misses further points near the edges by about 1 meV.", "Each mass is that of one parabolic band with as many holes and the same conductivity or Seebeck coefficient.", "The values without an axis are for grains of all orientations side by side. In so low a symmetry the axes are the conductivity's principal ones, which are found anew at each doping and temperature.", "While one sign of carrier conducts, the coefficient depends on how the relaxation time changes with energy, and not on its length. The second set of values has scattering in proportion to the density of states, which in doped crystals missed measurements by more, nearly always falling short, and sometimes had the wrong sign.", "Doping only moves the Fermi level in the static crystal's bands, which is crude at 10²¹ per cm³. Phonon drag and polarons are left out, and whether the crystal can be so doped or so heated isn't calculated.", "The remaining notes are on the crystal's structure and ground state.", "r²SCAN puts Cu's and Ag's filled d levels too high, so such a compound's gap is typically 0.6 to 1.1 eV too narrow, and can close."], "caution": "Some of these results are doubtful; see the notes after them.", "values": {"net_doping_per_cm3": [1e+18, 1e+19, 1e+20, 1e+21], "seebeck_coefficient_microvolt_per_K": {"300 K": [704, 506, 312, 137], "600 K": [773, 575, 377, 179], "900 K": [801, 602, 404, 204]}, "seebeck_coefficient_with_scattering_by_density_of_states_microvolt_per_K": {"300 K": [603, 406, 218, 95], "600 K": [734, 536, 340, 165], "900 K": [785, 587, 390, 198]}, "seebeck_coefficient_by_axis_microvolt_per_K": {"best conducting": {"300 K": [689, 491, 299, 132], "600 K": [770, 571, 374, 179], "900 K": [800, 601, 403, 204]}, "second": {"300 K": [699, 501, 308, 146], "600 K": [772, 574, 376, 179], "900 K": [802, 604, 406, 207]}, "third": {"300 K": [737, 539, 342, 136], "600 K": [779, 581, 382, 180], "900 K": [801, 603, 404, 202]}}, "conductivity_over_relaxation_time_1e18_per_ohm_m_s": {"300 K": [0.013, 0.13, 1.2, 11], "600 K": [0.0095, 0.095, 0.94, 8.6], "900 K": [0.0078, 0.077, 0.77, 7.2]}, "conductivity_over_relaxation_time_by_axis_1e18_per_ohm_m_s": {"best conducting": {"300 K": [0.017, 0.17, 1.7, 13], "600 K": [0.012, 0.12, 1.2, 11], "900 K": [0.0098, 0.098, 0.97, 9.0]}, "second": {"300 K": [0.011, 0.11, 1.1, 9.5], "600 K": [0.0084, 0.084, 0.83, 7.5], "900 K": [0.0069, 0.068, 0.68, 6.3]}, "third": {"300 K": [0.0093, 0.093, 0.94, 9.4], "600 K": [0.008, 0.08, 0.8, 7.5], "900 K": [0.0067, 0.066, 0.66, 6.2]}}, "fermi_level_below_the_valence_band_top_eV": {"300 K": [-0.14, -0.08, -0.02, 0.06], "600 K": [-0.35, -0.23, -0.11, 0.02], "900 K": [-0.57, -0.39, -0.21, -0.02]}, "conductivity_mass_in_electron_masses": {"300 K": [2.2, 2.2, 2.3, 2.6], "600 K": [3.0, 3.0, 3.0, 3.3], "900 K": [3.6, 3.6, 3.7, 3.9]}, "seebeck_mass_in_electron_masses": {"300 K": [5.1, 5.1, 5.2, 5.4], "600 K": [4.4, 4.4, 4.3, 4.0], "900 K": [3.6, 3.6, 3.6, 3.3]}, "highest_power_factor_over_relaxation_time_1e10_W_per_m_K2_s": {"300 K": 21, "600 K": 28, "900 K": 30}, "doping_at_that_power_factor_per_cm3": {"300 K": 7e+20, "600 K": 9e+20, "900 K": 1e+21}, "seebeck_coefficient_at_that_power_factor_microvolt_per_K": {"300 K": 162, "600 K": 189, "900 K": 204}, "gap_of_these_bands_eV": 2.48}, "structure": {"cell": {"a": 6.601, "b": 12.344, "c": 6.428, "beta": 103.86}, "sites": [["Ag", "4a", 0, 0.0999, 0], ["Ag", "4a", 0.0319, 0.2621, 0.5146], ["Si", "4a", 0.4778, 0.0792, 0.4841], ["S", "4a", 0.1036, 0.4399, 0.3373], ["S", "4a", 0.1292, 0.282, 0.9156], ["S", "4a", 0.1543, 0.0806, 0.4098]], "relaxed_in": "r²SCAN", "starting_structure": "a calculated one from the Open Quantum Materials Database"}, "ground_state": {"method": "r²SCAN", "program": "dft", "energy_above_hull_meV_per_atom": 14, "magnetic_order": "none"}, "notes_on_the_results": {"notes": ["The bands are r²SCAN's, corrected by a fit to HSE06's own levels at 39 k-points. Near the edges the fit misses a point that is left out of it by about 3 meV, on average.", "The bands have a gap of 2.48 eV, against a gap of 1.80 eV in r²SCAN with spin–orbit coupling.", "Within 0.3 eV of their top, the valence bands have maxima at a point near k = (0.56, 0.14, −0.15) (2 valleys, in one spin–orbit branch), at a point near k = (0.56, 0.17, −0.13) (2 valleys, in one spin–orbit branch, 0.02 eV lower), at a point near k = (0.01, 0.4, −0.18) (4 valleys, in one spin–orbit branch, 0.04 eV lower), at Γ (one valley, in one spin–orbit branch, 0.07 eV lower) and further off at other points. Here k is in the reciprocal axes of the conventional cell. Valleys with a barrier of under 15 meV between them count as one. Where the coupling parts the spins, a valley that is named for a point may lie beside it.", "The highest power factor is sought among the dopings of 10¹⁷ to 10²¹ per cm³ that give the coefficient the carriers' own sign, and leave the Fermi level within 0.5 eV of the gap. At 900 K it is still rising at one of those limits.", "The remaining notes are on the crystal's structure and ground state.", "Started from a learned potential's guess instead, DFT relaxes the crystal into another form, with space group Cc and 20.89 Å³ per atom, which is 10 meV per atom lower.", "Another structure of this formula, one from the Materials Project in space group P2_1/c, lies 11 meV per atom below the crystal."]}, "run_times": {"this_property": ["r²SCAN+SOC single point with band energies, 7 runs (12 atoms, 36 k-points): from 12 s (bands at 4 k-points) to 42 s (bands at 87 k-points) on 16 vCPUs (AMD EPYC), summing to 3.4 min.", "Gaussian-process model of a hybrid's correction to the bands, 3 runs: 2 to 3 s each on 4 vCPUs (AMD EPYC), summing to 8 s.", "HSE06+SOC single point with band energies, 2 runs (12 atoms, 20 k-points, light settings): 2.5 min (bands at 12 k-points) and 3.1 min (bands at 18 k-points) on 16 vCPUs (AMD EPYC).", "BoltzTraP2, band interpolation and Boltzmann transport (12 atoms, 16 bands, 321 irreducible k-points): 6 s on 4 vCPUs (AMD EPYC).", "BoltzTraP2, band interpolation and search for valleys (12 atoms, 16 bands, 321 irreducible k-points): 3 s on 4 vCPUs (AMD EPYC).", "Together these used 2.4 vCPU-hours."]}}